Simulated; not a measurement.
{"formula": "Co4N", "space_group": "Pm-3m", "property": "surface energy and work function", "of": {"face": "(1 1 1)", "termination": "half a plane of N, with 4 Co at 1.07 Å beneath it as cut"}, "method": {"name": "r²SCAN on a slab", "program": "dft", "known_error": "In our r²SCAN tests on four faces of Fe and Ni, work functions were 0.25 to 1.0 eV too low, and Fe's mean surface energy matched measurement; other magnets' are untested."}, "notes": ["The slab was started in the crystal's magnetic order, and no other was tried at the face.", "The surface stress is rough: in our test on one face of a metal, it went from 0.8 to 1.9 N/m with the mesh and the thickness.", "The moments are sizes, for each element's outermost atoms, however deep those lie. Each is within a sphere whose radius is about 0.4 of its atom's shortest bond, so a change in that bond at the face changes the value by that alone.", "The cut leaves half of one plane on each side, and a face that ends in a whole plane can have very different values.", "The cut breaks 50.5 Co–Co (2.62 Å) and 12.6 Co–N (1.85 Å) bonds per nm², for the two new faces together.", "The slab is bare and stoichiometric. A learned potential (PET-OMat) chose its cut and starting positions, from which r²SCAN relaxed it. A reconstruction may have been missed, and no other thickness was tried.", "The remaining notes are on the crystal's structure and ground state.", "r²SCAN can give a metal moments that are too large, or that the real one lacks, and can choose the wrong order.", "r²SCAN puts the magnetic metals Cr, Fe and Co too low in energy beside many of their compounds, so this crystal's energy above the hull may be too high."], "structure": {"cell": {"a": 3.704}, "sites": [["Co", "1a", 0, 0, 0], ["Co", "3c", 0, 0.5, 0.5], ["N", "1b", 0.5, 0.5, 0.5]], "relaxed_in": "r²SCAN", "starting_structure": "a calculated one from the Materials Cloud three-dimensional crystals database, as copied in the data set Massive Atomic Diversity", "slab": {"atoms": 50, "thickness_A": 10.7, "surface_cell": {"a": 5.24, "b": 9.07, "gamma": 90.0}}}, "values": {"surface_energy_J_per_m2": 1.99, "work_function_eV": 5.26, "tensile_surface_stress_averaged_over_directions_N_per_m": 2.0, "outer_atoms_move_out_from_slab_middle_A": {"N": -0.01}, "moment_within_spheres_of_topmost_atoms_μB": {"Co": {"least": 1.62, "greatest": 2.15}}, "their_moment_within_spheres_in_the_crystal_μB": {"Co": {"least": 1.57, "greatest": 2.15}}}, "ground_state": {"method": "r²SCAN", "program": "dft", "energy_above_hull_meV_per_atom": 94, "magnetic_order": "ferromagnetic"}, "notes_on_the_results": {"notes": ["Another cut of this face gives 2.02 J/m², as the mean of its two sides."]}, "run_times": {"this_property": ["The learned potential PET-OMat, first guess at the structure, which DFT may not use (5 atoms): 7 s on 4 vCPUs (AMD EPYC).", "The learned potential PET-OMat, screening and relaxations of candidate slabs, 3 runs (at most 96 atoms): from 37 s (1 face) to 2.8 min (7 faces) on 16 vCPUs, summing to 4.0 min.", "r²SCAN relaxation in a fixed cell, 4 runs (spin-polarised, cell with vacuum): from 1.9 min (15 atoms, 100 k-points, 6 steps) to 74 min (40 atoms, 40 k-points, 15 steps) on 16 vCPUs (AMD EPYC), summing to 87 min.", "r²SCAN relaxation in a fixed cell (50 atoms, 28 k-points, spin-polarised, cell with vacuum, 12 steps): 93 min on 32 vCPUs (Intel Xeon).", "r²SCAN single point, 6 runs (spin-polarised): from 3.0 min (25 atoms, 121 k-points, cell with vacuum) to 19 min (40 atoms, 90 k-points, cell with vacuum) on 16 vCPUs, summing to 48 min.", "r²SCAN single point, 3 runs (5 atoms, spin-polarised): from 47 s (4,050 k-points) to 3.4 min (3,751 k-points) on 4 vCPUs (AMD EPYC), summing to 6.6 min.", "r²SCAN single point (20 atoms, 165 k-points, spin-polarised, cell with vacuum): 7.2 min on 32 vCPUs (AMD EPYC).", "Together these used 91 vCPU-hours.", "These runs were for 5 cuts of its faces together."]}}